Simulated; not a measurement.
{"formula": "Be2Ge2AsP3", "space_group": "C2", "property": "point defect", "of": {"defect": "Al on Ge's site"}, "method": {"name": "HSE06 supercell at one k-point, with the atoms held where r²SCAN left them after a search in PBEsol, and corrected for its size", "program": "VASP 6.6.1, with our DFT code for the band gap and the permittivities, and pydefect 0.10.1 for the correction", "known_error": "Only two deep acceptors' levels were checked, which were 0.06 and 0.13 eV deeper than measured."}, "notes": ["Charges from +1 to −1 were calculated, in a supercell of 48 atoms whose images lie 9.8 Å apart. There, at one mean-value k-point, away from Γ, VASP relaxed eight defect structures with PBEsol, and then, with r²SCAN, the best at each charge that the defect held. A relaxation stops, often at its first step in the second functional, once it is predicted to gain under 4 meV more in the first or 8 meV in the second, and that gain is counted. One that runs out of steps may have up to 50 meV left. The size correction (after Kumagai and Oba) uses a static permittivity of 11.0 to 11.3 by axis.", "Only the nearest neighbours are listed, so longer bonds may be left out.", "A shallow level's depth isn't the hybrid's own, since the model takes its mass and permittivity from the study in r²SCAN."], "caution": "Some of these results are doubtful; see the notes after them.", "structure": {"cell": {"a": 11.739, "b": 5.235, "c": 5.241, "beta": 116.47}, "sites": [["Be", "4c", 0.1283, 0, 0.87], ["Ge", "4c", 0.1265, 0.513, 0.3815], ["As", "2a", 0, 0.2265, 0], ["P", "2b", 0, 0.7838, 0.5], ["P", "4c", 0.2499, 0.2571, 0.7739]], "relaxed_in": "r²SCAN", "starting_structure": "a calculated one from the Open Quantum Materials Database"}, "values": {"host_band_gap_eV": 1.48, "stable_charges": [0, -1], "transition_levels": [{"charges": "0/-1", "above_valence_band_eV": 0.04, "below_conduction_band_eV": 1.45, "kind": "shallow acceptor"}]}, "ground_state": {"method": "r²SCAN", "program": "our DFT code", "energy_above_hull_meV_per_atom": 4, "magnetic_order": "none"}, "notes_on_the_results": {"notes": ["VASP then ran HSE06 on two of the defect's structures and on the perfect cell, with the atoms held. Those are the states that were stable in r²SCAN or might become so, and the hybrid hasn't tested any other charge. The valence-band top is the perfect cell's highest level, moved by r²SCAN's step from its k-point to the true top, and the gap of 1.5 eV is HSE06's by our DFT code.", "As the Fermi level rises through the gap, the defect's charge goes from 0 to −1. (0/−1) is shallow: no deeper state of its hole was found, and a hydrogen-like model with a calculated band mass of 0.32 free-electron masses binds it by roughly 0.036 eV. No positive state was found to be stable in the gap.", "Counting from the valence-band top, the study from r²SCAN's energies, in the same gap, has (0/−1) shallow, about 0.036 eV from the valence-band top by a hydrogen-like model.", "At a charge of −1, it has 3 P at 2.34 Å and 1 As at 2.41 Å, where Ge had 3 P at 2.33 Å and 1 As at 2.41 Å.", "In HSE06 some of the charge is in a band at a charge of 0, so that state is left out.", "These further numbers aren't settled. A state at a charge of 0 isn't counted, since some of the charge is in a band. If it is counted, then by HSE06's own states, at 0 and −1, (0/−1) lies 0.22 eV above the valence-band top. The energy of so spread a hole depends on the cell. At its one k-point, the perfect crystal's highest filled level lies 0.19 eV below the valence-band top, and the hole gains up to 0.15 eV by exchange with itself.", "The remaining notes are on the crystal's structure and ground state.", "At its size, the gap in r²SCAN is typically 20 to 40% too narrow, by our tests, and can be under half the real one."]}, "run_times": {"this_property": ["Our DFT code, r²SCAN single point, 2 runs (8 atoms): 6 s (72 k-points) and 11 s (245 k-points) on 4 vCPUs (AMD EPYC).", "Our DFT code, HSE06 single point with band energies (8 atoms, 5×5×5 k-mesh, bands at 3 k-points): 60 s on 16 vCPUs (AMD EPYC).", "Our DFT code, r²SCAN single point with band energies (8 atoms, 128 k-points, bands at 4 k-points): 6 s on 4 vCPUs (AMD EPYC 9R45).", "Our DFT code, r²SCAN DFPT Γ-point phonons, permittivity and Born charges with their ground state (8 atoms, 147 k-points, 9×9×9 k-mesh for the density and further k-points of its own for the field's response): 51 s on 16 vCPUs (AMD EPYC).", "pydefect, finite-size charge corrections, 8 runs: 2 to 3 s each on 4 vCPUs, summing to 21 s.", "Its runs, timed or not, include those on the perfect crystal, and the semilocal search for the defect's structures."]}}